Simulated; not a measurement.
{"formula": "Ba2MgO3", "space_group": "C2/c", "property": "Bader charges", "method": {"name": "r²SCAN, with Bader's analysis of the density", "program": "our DFT code", "known_error": "In our tests on over 100 crystals, our DFT code's and VASP's mean charges of an element differed by 0.01 e in the median, and by about 0.3 e at most, in perchlorates, where our DFT code's match a calculation with all the electrons."}, "notes": ["Sites are numbered by element in the order of the structure's list, and are given only where an element's atoms differ by 0.05 e or more.", "A Bader charge is not an oxidation state: in a salt it's usually smaller, and in an alloy it also counts how the atoms share the space.", "Our own script averages the atoms' charges, and gives any maximum of the density on a bond between two like atoms of a non-metal or metalloid to those atoms.", "The remaining notes are on the crystal's structure and ground state.", "The gap in r²SCAN is typically 20 to 30% too narrow, by our tests."], "structure": {"cell": {"a": 5.905, "b": 11.415, "c": 12.616, "beta": 93}, "sites": [["Ba", "8f", 0.2358, 0.2054, 0.3496], ["Ba", "8f", 0.2417, 0.1064, 0.9247], ["Mg", "8f", 0.2342, 0.4992, 0.8342], ["O", "4e", 0, 0.002, 0.25], ["O", "4e", 0, 0.413, 0.25], ["O", "8f", 0.1758, 0.3319, 0.8677], ["O", "8f", 0.2214, 0.0973, 0.5368]], "relaxed_in": "r²SCAN", "starting_structure": "a calculated one from the Materials Project"}, "values": {"mean_charges_e": {"Ba": 1.49, "Mg": 1.71, "O": -1.57}, "charges_of_unlike_sites_e": {"O1": -1.62, "O2": -1.61, "O3": -1.54, "O4": -1.54}, "mean_basin_volumes_Å3": {"Ba": 24.3, "Mg": 5.0, "O": 17.5}}, "ground_state": {"method": "r²SCAN", "program": "our DFT code", "energy_above_hull_meV_per_atom": 31, "magnetic_order": "none"}, "run_times": {"this_property": ["Our DFT code, r²SCAN single point with Bader charges (24 atoms, 120 k-points): 13 s on 16 vCPUs (AMD EPYC)."]}}